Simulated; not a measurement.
{"formula": "Rb2Co(H2P2O7)2·2H2O", "space_group": "P-1", "property": "magnetic ordering temperature, exchange couplings and magnons", "method": {"name": "r²SCAN+U (U = 2.3 eV on Co) fit to collinear orders' energies, with a classical Monte Carlo", "program": "The DFT code and UppASD 6.0.2", "known_error": "On oxides and fluorides with a U it was mostly too low, and came within a quarter of the measured ordering temperature for 7 of 9 in our first test but only 1 of 11 in a second, where it gave 0.1 to 2 times the measured one, and it was far too high for a ferromagnetic iodide."}, "notes": ["These values belong to the calculated collinear order, which may well not be the real one, and another order would have others.", "The couplings are from the energies of collinear orders, with the relaxed crystal held. 14 runs were made, in cells of up to 62 atoms. The k-meshes have 12 to 18 points.", "The model leaves out anisotropy, which can hold a collinear order against a small gain.", "The Curie–Weiss temperature is much rougher than an ordering temperature, and can have the wrong sign where couplings compete.", "A coupling's neighbours are the number of such pairs that an atom of its first site has, on average.", "With the same couplings, quantum spins S would have mean-field and Curie–Weiss temperatures (S + 1)/S times as large as these classical ones.", "With a U the couplings and magnons may still be too strong. Classical spins order too low, which can hide that in the temperature.", "The remaining notes are on the crystal's structure and ground state.", "In our tests on oxides, the gap in r²SCAN with a U missed measured ones by 0.5 eV on average, and was about as often too wide as too narrow.", "r²SCAN+U can choose the wrong magnetic order, or give one to a crystal that really has none."], "caution": "Some of these results are doubtful; see the notes after them.", "values": {"curie_temperature_K": null, "mean_field_temperature_K": null, "curie_weiss_temperature_K": -0.42, "model_keeps_the_order": false, "magnon_bandwidth_meV": null, "mean_spins_with_what_they_induce_μB": {"Co": 3.0}, "chief_couplings": [{"pair": "Co–Co", "distance_Å": 6.93, "neighbours": 2, "J_meV": 0.0}, {"pair": "Co–Co", "distance_Å": 7.41, "neighbours": 2, "J_meV": -0.01}, {"pair": "Co–Co", "distance_Å": 7.74, "neighbours": 2, "J_meV": -0.04}, {"pair": "Co–Co", "distance_Å": 8.52, "neighbours": 2, "J_meV": 0.0}]}, "structure": {"cell": {"a": 6.935, "b": 7.41, "c": 7.742, "alpha": 81.1, "beta": 70.73, "gamma": 85.08}, "sites": [["Rb", "2i", 0.4013, 0.7753, 0.2074], ["Co", "1a", 0, 0, 0], ["H", "2i", 0.1217, 0.1856, 0.6477], ["H", "2i", 0.1156, 0.3202, 0.7901], ["H", "2i", 0.2363, 0.4622, 0.041], ["H", "2i", 0.4251, 0.2351, 0.4181], ["P", "2i", 0.1561, 0.2321, 0.2587], ["P", "2i", 0.2602, 0.6932, 0.745], ["O", "2i", 0.0562, 0.2104, 0.7753], ["O", "2i", 0.0856, 0.7339, 0.6463], ["O", "2i", 0.1918, 0.113, 0.1098], ["O", "2i", 0.2356, 0.158, 0.4151], ["O", "2i", 0.2357, 0.4996, 0.8431], ["O", "2i", 0.2465, 0.4247, 0.1709], ["O", "2i", 0.2519, 0.8376, 0.8637], ["O", "2i", 0.4526, 0.707, 0.5687]], "relaxed_in": "r²SCAN+U (U = 2.3 eV on Co)", "starting_structure": "a calculated one from the Materials Project"}, "ground_state": {"method": "r²SCAN+U", "program": "dft", "energy_above_hull_meV_per_atom": 0, "magnetic_order": "ferromagnetic", "kind_of_order_is_decided_in_this_method": false}, "notes_on_the_results": {"notes": ["They are fitted to E = −Σ J e·e over pairs of unit vectors, so a positive J favours parallel spins. There are 4 couplings, out to 8.5 Å, which take in those of longer bonds. The fit misses the energies by 0.00 meV per spin, where those energies span 0.11 meV per spin. One of the orders lies 0.11 meV per spin below the calculated order.", "All of one atom's couplings add up to: Co −0.11 meV.", "Cooled in UppASD, the model ends in another collinear order, 0.11 meV per spin below this order. In that state the Co–Co pairs at 7.41 Å that are parallel in this order have a mean cosine of −1.00, and the Co–Co pairs at 7.74 Å that are parallel in this order have a mean cosine of −1.00.", "In a classical Monte Carlo (UppASD) the cooled state orders at 0.21 K, against 0.40 K in mean field. Since that state isn't the collinear order that was calculated, neither of its temperatures is given as a value.", "The remaining notes are on the crystal's structure and ground state.", "The magnetic order is undecided, since the lowest states are too close to rank with confidence."]}, "run_times": {"this_property": ["r²SCAN+U single point, 14 runs (62 atoms, spin-polarised): from 14 s (12 k-points) to 28 s (16 k-points) on 16 vCPUs (AMD EPYC), summing to 5.3 min.", "UppASD, classical Heisenberg Monte Carlo temperature scan with the model's ground state (1 spin and 4 couplings per cell, supercells of some thousands of spins): 20 s on 16 vCPUs (Intel Xeon).", "Together these used 90 vCPU-minutes."]}}